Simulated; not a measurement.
{"subject": "Segregation of B in place of Si to the coincidence interface of C54 TiSi2(001) with N-terminated wurtzite AlN(000-1)", "series": ["Guests in place of Si at the coincidence interface of C54 TiSi2(001) with N-terminated wurtzite AlN(000-1), in which the guest changes", "B in place of Si at the interfaces of TiSi2 (C54), in which the other material or the faces that meet changes"], "method": "Plane-wave PAW r²SCAN, at a cutoff of 510 eV, with no spin–orbit coupling, zero-point energy or entropy. The periodic cell has 153 sites and one guest for every 0.79 nm² of the interface, 9.5 Å from its images. Its size is fixed, and its second interface, whose atoms are held, is 15.0 Å away across the TiSi2. The learned potential PET-MAD proposed forms at the interface from 76 starts. r²SCAN relaxed 11 of those forms, mostly the likeliest to be lowest. The perfect crystal, in a cell of 96 sites, was searched likewise. Throughout, the perfect crystal included, the guest replaces one Si atom. It may prefer another sort of site, which isn't compared here. A guest beside a vacancy wasn't tried, and a large one may lie lower there. Nor was it tried on the sites of the AlN or inside that, where it may lie lower. Relaxations ran to 0.015 eV/Å, looser than the program's default, on 6 k-points with a Gaussian smearing of 0.25 eV. Each energy is a single point on 28 k-points, at a smearing of 0.15 eV, with a search for lower electronic states, extrapolated to no smearing. In those the program solves a few k-points and interpolates to the rest, which isn't its default, and the search's trials take a coarser mesh. The other cells' meshes are about as dense. The other methods are such single points on r²SCAN's lowest structures, scaled to their own volume of TiSi2: PBEsol (480 eV, lengths × 0.996) and RPBE (480 eV, lengths × 1.0114). Neighbours are an element's atoms up to 1.25 times as far as its nearest. A segregation energy is a form's energy less that of the guest's lowest form in the perfect crystal, so a negative one means that the interface binds it. Whether the guest would dissolve or precipitate isn't tested.", "known_errors": "In our tests on 6 cases at interfaces, twice the area moved the lowest segregation energy by 0.04 eV on average (8% of the mean size, and at most 0.11 eV), and the change in the work of separation by 0.07 eV on average (8% of the mean size, and at most 0.18 eV). Harder searches on other potentials found a form over 0.05 eV lower, in the bulk or at the interface, in none of 20 random cases, and on the faces in 4 of 20. None of those tests had a compound wire or SiO2. ", "lab_check": "Too few measurements could be compared to pass or fail our segregation energies at interfaces. Against the only one, a loosely measured enthalpy at Al's interface with Al₂O₃, r²SCAN bound the guest too weakly, by 57% of the measured size.", "clean_interface": {"method": "r²SCAN", "surface_cells_of_wire_and_partner": [4, 9], "angle_between_their_shortest_lattice_vectors_deg": 0.1, "wire_strain_percent": 0, "partner_principal_strains_percent": [2.5, 1.9], "wire_thickness_A": 15.0, "partner_thickness_A": 10.2, "wire_atoms_in_a_full_layer": 12, "wire_atoms_added_at_the_interface": -3, "wires_outer_layers": [{"atoms": 9, "spacing_from_the_partners_first_layer_A": 1.87}], "pairs_across_the_interface": {"Si-Al": {"shortest_A": 2.66, "within_2.78_A": {"pairs_per_nm2": 6.4, "mean_A": 2.73}}, "Si-N": {"shortest_A": 1.81, "within_2.18_A": {"pairs_per_nm2": 7.6, "mean_A": 1.86}}, "Ti-Al": {"shortest_A": 2.98, "within_3.37_A": {"pairs_per_nm2": 11.4, "mean_A": 3.1}}, "Ti-N": {"shortest_A": 2.06, "within_2.77_A": {"pairs_per_nm2": 3.8, "mean_A": 2.1}}}, "work_of_separation_J_m2": 3.67, "parted_face": "The faces keep the interface's own arrangement or number of atoms, so they aren't both perfect.", "work_of_adhesion_against_a_perfect_face_J_m2": 3.33, "work_of_parting_one_layer_within_the_wire_J_m2": 2.98, "found_by": "learned potentials' searches over translations and the number of the wire's formula units, with the lowest forms relaxed in r²SCAN. The orientation and termination were chosen, and the interface was kept sharp.", "antisites": "Unlike atoms of the wire have changed places beside the clean interface, so some may lie on the other element's sites. Sites here are named by their atoms in the clean cell. So a guest or vacancy in such an atom's place is really on the other sublattice, and its binding includes that antisite's removal, while the other element in its place restores the crystal's order."}, "doubts": ["Some of these results are doubtful; see the notes after them."], "in_the_perfect_crystal": [{"form": "in place of Si", "r²SCAN": {"site_without_the_guest": {"neighbours": "5 Si at a mean 2.66 Å and 5 Ti at a mean 2.67 Å", "Voronoi_volume_A3": 13.9}, "guest_to_neighbours_A": {"Si": [2.34, 2.34, 2.54, 2.75, 2.75], "Ti": [2.48, 2.48, 2.72, 2.72, 2.75]}, "guest_Voronoi_volume_A3": 12.8, "largest_move_of_the_host_A": 0.17, "guest_Bader_charge_e": -0.91}}], "at_the_interface": [{"form": "in place of Si, 2.9 Å from the plane", "such_places_per_nm2": 1.27, "note": "The guest has parted from the site that it emptied or the atom that it pushed out, so this is two defects.", "r²SCAN": {"site_without_the_guest": {"neighbours": "5 Ti at a mean 2.65 Å and 5 Si at a mean 2.73 Å", "Voronoi_volume_A3": 14.2}, "guest_off_that_site_A": 3.54, "guest_to_neighbours_A": {"Si": [2.08, 2.11, 2.46], "Ti": [2.22, 2.35, 2.37, 2.56]}, "guest_Voronoi_volume_A3": 10.8, "largest_move_of_the_host_A": 1.27, "guest_Bader_charge_e": -1.59, "segregation_energy_eV": -1.43}}, {"form": "off its site, 3.9 Å from the plane, with one Si site left empty 1.8 Å away", "such_places_per_nm2": 1.27, "r²SCAN": {"site_without_the_guest": {"neighbours": "6 Si at a mean 2.73 Å and 4 Ti at a mean 2.79 Å", "Voronoi_volume_A3": 16.1}, "guest_off_that_site_A": 1.82, "guest_to_neighbours_A": {"Si": [1.98, 1.98, 2.0], "Ti": [2.51, 2.58, 2.66, 2.75]}, "guest_Voronoi_volume_A3": 13.0, "largest_move_of_the_host_A": 1.03, "guest_Bader_charge_e": -2.17, "segregation_energy_eV": -1.33}}, {"form": "in place of Si, 3.8 Å from the plane", "such_places_per_nm2": 1.27, "r²SCAN": {"site_without_the_guest": {"neighbours": "5 Ti at a mean 2.65 Å and 5 Si at a mean 2.73 Å", "Voronoi_volume_A3": 14.2}, "guest_off_that_site_A": 1.17, "guest_to_neighbours_A": {"Si": [2.01, 2.02, 2.15], "Ti": [2.44, 2.47, 2.5, 2.6, 2.99]}, "guest_Voronoi_volume_A3": 11.5, "largest_move_of_the_host_A": 0.53, "guest_Bader_charge_e": -1.97, "segregation_energy_eV": -1.18}}, {"form": "off its site, 1.6 Å from the plane, with one Si site left empty 2.2 Å away", "such_places_per_nm2": 1.27, "r²SCAN": {"site_without_the_guest": {"neighbours": "6 Si at a mean 2.73 Å and 4 Ti at a mean 2.80 Å", "Voronoi_volume_A3": 16.3}, "guest_off_that_site_A": 2.16, "guest_to_neighbours_A": {"Si": [1.96, 2.01, 2.02, 2.25]}, "guest_Voronoi_volume_A3": 14.1, "largest_move_of_the_host_A": 0.4, "guest_Bader_charge_e": -2.01, "segregation_energy_eV": -1.17}}, {"form": "in place of Si, 0.8 Å from the plane", "such_places_per_nm2": 1.27, "r²SCAN": {"site_without_the_guest": {"neighbours": "1 N at a mean 1.81 Å, 3 Ti at a mean 2.64 Å and 2 Si at a mean 2.73 Å", "Voronoi_volume_A3": 15.4}, "guest_off_that_site_A": 0.37, "guest_to_neighbours_A": {"N": [1.5]}, "guest_Voronoi_volume_A3": 13.1, "largest_move_of_the_host_A": 0.2, "guest_Bader_charge_e": -0.07, "segregation_energy_eV": -0.99}}, {"form": "off its site, 1.8 Å from the plane, with one Si site (the roomiest) left empty 2.7 Å away", "such_places_per_nm2": 1.27, "r²SCAN": {"site_without_the_guest": {"neighbours": "1 N at a mean 1.90 Å, 2 Si at a mean 2.52 Å and 4 Ti at a mean 2.83 Å", "Voronoi_volume_A3": 16.5}, "guest_off_that_site_A": 2.74, "guest_to_neighbours_A": {"Si": [2.01, 2.04, 2.06, 2.21], "Ti": [2.44, 2.9]}, "guest_Voronoi_volume_A3": 13.0, "largest_move_of_the_host_A": 0.73, "guest_Bader_charge_e": -1.79, "segregation_energy_eV": -0.96}}, {"form": "in place of Si, 3.2 Å from the plane", "such_places_per_nm2": 1.27, "r²SCAN": {"site_without_the_guest": {"neighbours": "5 Ti at a mean 2.65 Å and 6 Si at a mean 2.79 Å", "Voronoi_volume_A3": 14.2}, "guest_off_that_site_A": 0.47, "guest_to_neighbours_A": {"Si": [2.07, 2.25, 2.29], "Ti": [2.23, 2.36, 2.49]}, "guest_Voronoi_volume_A3": 11.9, "largest_move_of_the_host_A": 0.53, "guest_Bader_charge_e": -1.49, "segregation_energy_eV": -0.96}}, {"form": "in place of Si, 3.7 Å from the plane (the tightest site)", "such_places_per_nm2": 1.27, "r²SCAN": {"site_without_the_guest": {"neighbours": "5 Si at a mean 2.70 Å and 6 Ti at a mean 2.65 Å", "Voronoi_volume_A3": 13.6}, "guest_off_that_site_A": 1.34, "guest_to_neighbours_A": {"Si": [2.02, 2.05, 2.22], "Ti": [2.33, 2.46, 2.47, 2.57]}, "guest_Voronoi_volume_A3": 12.0, "largest_move_of_the_host_A": 0.66, "guest_Bader_charge_e": -1.81, "segregation_energy_eV": -0.51}}], "lowest_form": {"segregation_energy_eV": {"r²SCAN": -1.33, "PBEsol": -0.74, "RPBE": -1.05}, "agreement": "The methods agree on the sign. In r²SCAN, PBEsol and RPBE the interface binds the guest. They span 0.59 eV, or 44% of the largest."}, "cohesion": {"method": "The cell is parted between its two materials by 13 Å of vacuum, with a dipole correction, and relaxed. The change in the work of separation is the guest's energy on the faces less that in its lowest form at the interface (Rice and Wang's measure), so a positive one strengthens it and a negative one embrittles it. This is ideal brittle parting, with no plasticity, and it matters only as far as the guest gathers there. r²SCAN relaxed 10 of the potential's forms on the faces. The two materials stay joined at the cell's second interface.", "lab_check": "This sort missed its lab check, of the sign of a guest's effect on adhesion. With the guest in the lowest form that counted on either face, r²SCAN (in some cases r²SCAN+rVV10) had the right sign in 12 of 13 cases where it lowers a measured adhesion, and in 6 of 11 where it raises one (3 of 11 before we found values on oxides' faces unsound, and stopped counting them). With the guest kept on the wire's face those were 9 of 13 and 9 of 11. Most of the measurements are loose, and a bare face can be far more reactive than a real one.", "doubts": ["Some of these results are doubtful; see the notes after them."], "with_the_guest_on_the_face_of_the_wire": {"form": "in place of Si, 1.7 Å beneath the outermost plane of the face of TiSi2, though open to the vacuum", "r²SCAN": {"site_without_the_guest": {"neighbours": "2 Si at a mean 2.38 Å and 4 Ti at a mean 2.69 Å"}, "guest_off_that_site_A": 0.68, "guest_to_neighbours_A": {"Si": [1.99, 2.01], "Ti": [2.29, 2.32, 2.49, 2.56]}, "largest_move_of_the_host_A": 0.19, "guest_Bader_charge_e": -1.81, "change_in_work_function_eV": -0.05}, "at_this_coverage": {"r²SCAN": {"J_m2": 0.0, "percent_of_the_clean_work": 0.1}}}, "with_the_guest_on_the_face_of_the_other_material": "No form there counted, so there's no value, though that parting may be the easier one.", "notes_on_the_results": {"doubts": ["In r²SCAN, PBEsol and RPBE, on the faces, the cell without the guest is magnetic, and the guest can change its moments.", "The clean TiSi2 parts more easily within itself, so this isn't where the joint would break, and its own atoms may also gain by staying on the other face.", "So its faces are metastable, and the value of a guest that disturbs them is unsure by up to about 1.1 eV."]}}, "structure": {"about": "The lowest form at the interface, relaxed in r²SCAN, in Å, from the guest outwards. The interface is normal to z.", "cell": [[9.515, 0.0, 0.0], [4.715, 8.265, 0.0], [1.303, 1.547, 25.13]], "atoms": "B 0.00 0.00 0.00; Si 0.07 0.55 1.90; Si 1.30 0.61 -1.36; Si -1.22 -0.81 -1.37; Ti -2.37 -0.21 0.81; Ti -1.10 1.92 -1.33; Ti 2.51 0.03 0.87; Ti 1.15 -2.11 -1.33; Si -2.33 2.62 0.67; Si 1.66 -0.74 3.15; Si -1.19 0.55 -3.45; Si 2.35 -2.79 0.64; Si 1.24 -0.75 -3.45; Si -1.94 0.35 3.20; Si 2.40 2.78 0.91; Si 1.22 3.37 -1.24; Si -3.54 0.60 -1.31; Si 3.61 -0.81 -1.29; Si -2.32 -3.01 0.98; Si -1.17 -3.58 -1.23; Si -0.63 2.57 3.05; Ti 1.21 1.98 -3.43; Ti -0.04 4.07 0.91; Si 0.48 -2.85 3.01; Ti -1.15 -2.18 -3.44; Ti 3.59 1.97 -1.26; Ti -3.52 -2.18 -1.25; Si -1.16 3.35 -3.42; Si 3.56 0.58 -3.42; Si -3.52 -0.79 -3.43; Si 1.19 -3.56 -3.43; N 1.55 -0.19 4.88; Si -4.82 -1.51 0.82; Si 4.90 1.29 0.81; Si 3.60 2.23 2.92; N -1.63 -0.13 4.90; Si -3.61 -2.50 2.94; Ti -3.55 1.95 -3.46; N -0.07 2.60 4.81; Al -0.06 -1.08 5.41; Ti -4.72 -0.11 2.93; Ti 0.02 -0.12 -5.59; N 0.00 -2.90 4.81; Al 1.52 1.68 5.32; Al -1.68 1.74 5.45; Si 3.61 3.36 -3.41; Si -3.56 -3.56 -3.40; Si -0.04 2.59 -5.53; Si -2.33 1.24 -5.59; N 3.08 2.59 4.71; Si 2.43 1.28 -5.56; Si 2.36 -1.50 -5.56; Si -2.40 -1.49 -5.59; Si 0.07 -2.83 -5.59; Ti 4.81 3.97 0.93; N -3.16 -2.89 4.73; Al -3.23 -1.09 5.42; Al 3.18 -1.10 5.45; N 4.72 -0.16 4.99; Si 5.96 3.35 -1.33; Al -0.03 4.45 5.37; Si -5.90 -3.54 -1.32; Ti -5.93 -2.15 -3.44; Ti 6.16 2.44 2.90; Ti -4.75 -0.10 -5.55; Ti -6.18 -2.70 2.85; Al 4.70 1.68 5.38; Ti -2.35 -4.24 -5.54; N -0.04 -1.07 7.29; Al 3.11 4.43 5.28; N 1.54 1.69 7.24; N -1.62 1.69 7.33; Si 4.72 2.64 -5.56; Si -4.70 -2.83 -5.51; Si 0.04 1.28 -7.72; Si -0.05 -1.51 -7.77; Al 1.56 -0.15 7.83; Al -1.63 -0.15 7.85; N -3.19 -1.09 7.31; N 3.14 -1.07 7.34; Ti 2.38 -0.11 -7.71; Ti -2.37 -0.12 -7.81; Al -0.03 2.62 7.84; Al -0.03 -2.91 7.84; Si 2.32 2.63 -7.67; N 6.26 2.65 5.01; Si -2.42 2.62 -7.66; Si 2.40 -2.86 -7.66; Si -2.30 -2.85 -7.70; N -0.03 4.45 7.28; N -6.32 -2.92 4.94; Ti 0.01 -4.25 -7.72; Al 3.12 2.62 7.82; N 4.68 1.69 7.30; Al 3.17 -2.90 7.87; Al -3.17 -2.91 7.87; N 3.11 4.44 7.21; Si -4.77 -1.51 -7.65; Si 4.80 1.28 -7.70; Al 4.72 -0.15 7.85; Al 6.32 4.46 5.42; N 1.57 -0.14 9.73; N -1.63 -0.15 9.74; Ti -4.73 -4.25 -7.57; Ti -7.09 -4.25 -5.54; Si 1.24 0.62 -9.91; Ti -1.22 1.99 -9.78; N -0.03 2.64 9.72; Ti 1.24 -2.22 -9.83; N -0.03 -2.91 9.73; Si -1.24 -0.77 -10.19; Al -0.03 -1.06 10.24; Al 6.27 2.63 7.81; Si 1.06 3.39 -9.77; Si 3.57 -0.95 -9.80; Al -1.63 1.71 10.22; Al 1.55 1.70 10.24; N 3.13 2.63 9.72; Ti 3.53 1.96 -9.77; Si -3.77 0.59 -9.90; Si -1.26 -3.66 -9.91; N 6.29 4.47 7.32; Ti -3.61 -2.20 -9.77; N -3.18 -2.89 9.79; N 3.18 -2.89 9.79; N 4.74 -0.15 9.78; Al 3.15 -1.05 10.35; Al -3.19 -1.05 10.36; Al -0.05 4.45 10.37; Al 4.72 1.71 10.27; Al 3.12 4.45 10.33; Si -5.88 -3.59 -9.66; N 6.29 2.63 9.71; Si 6.07 3.41 -9.79; N -0.02 -1.06 12.10; N -1.63 1.72 12.08; N 1.56 1.70 12.10; Al 0.18 -1.63 -12.38; Al -1.33 0.96 -12.39; Al 1.82 1.04 -12.38; N 3.14 -1.04 12.31; N -3.18 -1.03 12.31; Al -2.82 -1.62 -12.40; Al 6.29 4.45 10.29; Al 3.44 -1.62 -12.29; N -0.05 4.44 12.33; N 4.73 1.72 12.18; Al 1.83 -4.45 -12.27; Al -1.30 -4.41 -12.37; N 3.12 4.45 12.23; Al 5.04 1.06 -12.42; Al -4.46 -4.44 -12.23; N 6.29 4.45 12.20"}, "notes_on_the_results": {"doubts": ["A form at the interface that relaxed about 0.1 eV lower isn't counted, since in it the guest and another defect lie apart."]}, "run_times": ["relaxations with the learned potential PET-MAD, which propose the guest's sites, 3 runs (96 to 153 atoms): 66 to 282 s each on 16 vCPUs (Intel Xeon).", "r²SCAN relaxation, 23 runs (96 to 153 atoms): 71 to 1,312 s each on 8 vCPUs (AMD EPYC, AMD EPYC 9755, Intel Xeon).", "r²SCAN single point, with a search for lower electronic states, in the DFT code, 2 runs (96 atoms): 285 to 318 s each on 8 vCPUs (AMD EPYC).", "PBEsol stresses of the perfect crystal, for its lattice, in the DFT code (6 atoms): 76 s on 16 vCPUs (AMD EPYC).", "PBEsol single point, with a search for lower electronic states, in the DFT code, 2 runs (96 atoms): 182 to 282 s each on 8 vCPUs (AMD EPYC).", "RPBE stresses of the perfect crystal, for its lattice, in the DFT code (6 atoms): 59 s on 16 vCPUs (AMD EPYC).", "RPBE single point, with a search for lower electronic states, in the DFT code, 2 runs (96 atoms): 148 to 238 s each on 8 vCPUs (AMD EPYC, Intel Xeon).", "r²SCAN single point, with a search for lower electronic states, in the DFT code, 4 runs (153 atoms): 48 to 165 s each on one H100.", "r²SCAN single point, with a search for lower electronic states, in the DFT code, 8 runs (153 atoms): 565 to 1,026 s each on 16 vCPUs (AMD EPYC, AMD EPYC 9755, Intel Xeon).", "PBEsol single point, with a search for lower electronic states, in the DFT code (153 atoms): 363 s on 16 vCPUs (AMD EPYC 9755).", "PBEsol single point, with a search for lower electronic states, in the DFT code, 4 runs (153 atoms): 33 to 114 s each on one H100.", "RPBE single point, with a search for lower electronic states, in the DFT code (153 atoms): 445 s on 16 vCPUs (Intel Xeon Platinum 8488C).", "RPBE single point, with a search for lower electronic states, in the DFT code, 4 runs (153 atoms): 29 to 73 s each on one H100.", "r²SCAN relaxation, 11 runs (153 atoms): 35 to 52 s each on one H100.", "r²SCAN relaxation, 6 runs (153 atoms): 928 to 2,158 s each on 16 vCPUs (AMD EPYC, Intel Xeon)."]}